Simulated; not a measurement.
{"formula": "CaTaO2N", "space_group": "Pmc2_1", "property": "an insulator's band gap by Slater's half-occupation idea, a semilocal stand-in for GW", "method": {"name": "the DFT-1/2 method, starting from the crystal as relaxed in r²SCAN", "program": "VASP 6.6.1; Quantum ESPRESSO 7.5 for the free atoms' tabulated potentials", "run_in": "PBEsol-1/2", "in_general": "Ferreira, Marques and Teles's method (2008) adds to PBEsol the change in an atom's potential on losing half an electron, cut off to give the widest gap. It is self-consistent, without spin–orbit coupling. Against Tran and Blaha's measured gaps (2017), ours average 0.3 eV too wide for 32 semiconductors (at worst 1.0), and too narrow for five wide-gap oxides (0.5), seven wide-gap halides (1.0), and copper(I) oxide and halides (0.9). Quantum ESPRESSO's atomic code gives that change in the potential, and VASP the levels. Our own scripts trim the change, add it to the PAW data, choose the shells and radii, and find the band edges.", "caveats": ["Its base functional and its rule for d shells were kept here partly because the alternatives overshot measured gaps further, and this crystal may have been among those compared.", "The real crystal has O and N mixed. This is an ordered model of it."]}, "structure": {"cell": {"a": 7.788, "b": 5.559, "c": 5.667}, "sites": [["Ca", "2a", 0, 0.2352, 0], ["Ca", "2b", 0.5, 0.2565, 0.0825], ["Ta", "4c", 0.2543, 0.2645, 0.5469], ["O", "2a", 0, 0.329, 0.5475], ["O", "2b", 0.5, 0.1531, 0.5026], ["O", "4c", 0.2034, 0.0378, 0.2348], ["N", "4c", 0.2953, 0.4643, 0.8154]], "relaxed_in": "r²SCAN", "starting_structure": "a calculated one from the Materials Project"}, "values": {"band_gap_in_PBEsol-1/2_in_eV": 3.11, "excess_of_the_least_direct_gap_over_the_band_gap_in_PBEsol-1/2_in_eV": 0.04}, "notes_on_the_results": {"notes": ["Band gap in PBEsol-1/2, by VASP, on the structure that r²SCAN gave: 3.11 eV, indirect, from the zone-boundary point k = (0.5, 0, 0) to Γ. The least direct gap is 3.15 eV, at Γ. Here k is in the reciprocal axes of the conventional cell.", "In plain PBEsol, the valence top's projection on the atoms' orbitals is 73% N p. O 2p held at least a quarter of the top at a later stage, once another shell had been corrected. Half an electron was taken from each of N 2p and O 2p.", "The radii were scanned on a coarser k-mesh, where plain PBEsol gives a gap of 1.66 eV. Each shell was scanned with the other kept shells corrected. With N 2p's potential cut off at 1.36, 1.59 and 1.87 Å, the gap is 2.96, 3.11 and 2.86 eV, against 1.83 without it, so 1.56 Å was taken, at the peak of a curve through those. With O 2p's potential cut off at 0.94, 1.10 and 1.29 Å, the gap is 3.08, 3.11 and 3.07 eV, against 2.79 without it, so 1.09 Å was taken, at the peak of a curve through those.", "With the correction, the projection is 77% N p and 10% O p at the valence top, and 90% Ta d at the conduction bottom.", "Band gap in r²SCAN itself, by our DFT code in the ground state: 2.01 eV, indirect, from the zone-boundary point k = (0.5, 0, 0) to Γ."]}, "run_times": {"this_calculation": ["VASP, PBEsol-1/2 ground state and band-edge search, with the coarser runs that choose the correction (20 atoms, 36 k-points): 35 min on 16 vCPUs (AMD EPYC)."]}}